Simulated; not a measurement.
{"formula": "SrTc2F11", "space_group": "I4/mcm", "property": "Bader charges", "method": {"name": "r²SCAN, with Bader's analysis of the density", "program": "our DFT code", "known_error": "In our tests on over 100 crystals, our DFT code's and VASP's mean charges of an element differed by 0.01 e in the median, and by about 0.3 e at most, in perchlorates, where our DFT code's match a calculation with all the electrons."}, "notes": ["Sites are numbered by element in the order of the structure's list, and are given only where an element's atoms differ by 0.05 e or more.", "A Bader charge is not an oxidation state: in a salt it's usually smaller, and in an alloy it also counts how the atoms share the space.", "Our own script averages the atoms' charges, and gives any maximum of the density on a bond between two like atoms of a non-metal or metalloid to those atoms.", "The remaining notes are on the crystal's structure and ground state.", "r²SCAN can choose the wrong magnetic order, or give one to a crystal that really has none."], "caution": "The crystal's structure or ground state is in some doubt; see the notes after the results.", "structure": {"cell": {"a": 8.973, "c": 10.783}, "sites": [["Sr", "4a", 0, 0, 0.25], ["Tc", "8h", 0.1587, 0.6587, 0], ["F", "4d", 0, 0.5, 0], ["F", "8h", 0.3019, 0.8019, 0], ["F", "32m", 0.0552, 0.232, 0.3747]], "relaxed_in": "r²SCAN", "starting_structure": "a calculated one from the Alexandria database"}, "values": {"mean_charges_e": {"Sr": 1.79, "Tc": 2.59, "F": -0.63}, "charges_of_unlike_sites_e": {"F1": -0.65, "F2": -0.54, "F3": -0.66}, "mean_basin_volumes_Å3": {"Sr": 17.0, "Tc": 9.9, "F": 14.8}}, "ground_state": {"method": "r²SCAN", "program": "our DFT code", "energy_above_hull_meV_per_atom": 0, "magnetic_order": "antiferromagnetic", "kind_of_order_is_decided_in_this_method": false}, "notes_on_the_results": {"notes": ["The basins leave out 8% of the cell, where the density is under 0.001 electrons per bohr³.", "The remaining notes are on the crystal's structure and ground state.", "In its magnetic order, a distortion shifts atoms by up to 0.01 Å, which is averaged out in the structure that is given.", "Without a U, the gap in r²SCAN of a compound with moments on an open d shell can be several times too narrow."]}, "run_times": {"this_property": ["Our DFT code, r²SCAN single point with Bader charges (56 atoms, 96 k-points, spin-polarised): 73 s on 16 vCPUs (AMD EPYC)."]}}